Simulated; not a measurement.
{"formula": "RbCoRuF6", "space_group": "P-1", "property": "refractive index and optical absorption", "method": {"name": "r²SCAN+U by independent particles, moved to HSE06's gap, without excitons, local fields, phonons or spin–orbit coupling", "program": "dft", "known_error": "We have no test on magnets, and in our tests on 54 other crystals with direct gaps over 1.2 eV, it missed the refractive index measured below the gap by 3% on average."}, "notes": ["The onsets share the error of HSE06's gap. In our tests on 44 magnetic insulators of 3d metals, HSE06 missed the measured gap, mostly an edge of absorption, by 0.7 eV on average, and was usually too wide.", "Coordinates of k are in the reciprocal axes of the conventional cell.", "The remaining notes are on the crystal's structure and ground state.", "r²SCAN+U can choose the wrong magnetic order, or give one to a crystal that really has none.", "With a U, an order of the d orbitals can distort a crystal far more than it really does."], "caution": "Some of these results are doubtful; see the notes after them.", "values": {"refractive_index_at_long_wavelengths": 1.57, "electronic_permittivity": 2.47, "refractive_index_at_589_nm": 1.6, "refractive_index_at_589_nm_by_polarisation": {"at 11° from a": 1.58, "at 37° from c": 1.58, "at 59° from b": 1.64}, "birefringence_at_long_wavelengths": 0.032, "birefringence_at_589_nm": 0.064, "abbe_number": null, "onset_of_direct_absorption_at_1_per_μm_eV": 2.59, "onset_above_band_gap_eV": 0.06, "onset_of_direct_absorption_at_10_per_μm_eV": 4.68, "direct_absorption_at_589_nm_per_μm": 0, "efficiency_of_an_ideal_solar_cell_0.5_μm_thick_by_direct_absorption_percent": 6.6}, "structure": {"cell": {"a": 7.302, "b": 7.332, "c": 7.336, "alpha": 60.49, "beta": 60.74, "gamma": 60.54}, "sites": [["Rb", "2i", 0.3741, 0.3726, 0.3655], ["Co", "1a", 0, 0, 0], ["Co", "1d", 0.5, 0, 0], ["Ru", "1b", 0, 0, 0.5], ["Ru", "1c", 0, 0.5, 0], ["F", "2i", 0.0584, 0.6662, 0.099], ["F", "2i", 0.0629, 0.0961, 0.6654], ["F", "2i", 0.103, 0.6703, 0.671], ["F", "2i", 0.3212, 0.923, 0.9297], ["F", "2i", 0.321, 0.9295, 0.3296], ["F", "2i", 0.3215, 0.3302, 0.9326]], "relaxed_in": "r²SCAN+U (U = 2.3 eV on Co)", "starting_structure": "a calculated one from the Alexandria database"}, "ground_state": {"method": "r²SCAN+U", "program": "dft", "energy_above_hull_meV_per_atom": 52, "magnetic_order": "ferrimagnetic", "kind_of_order_is_decided_in_this_method": false}, "notes_on_the_results": {"notes": ["Every transition is moved up by 1.86 eV, which makes the least direct gap 2.53 eV, as in HSE06. That is also its band gap.", "The transition across r²SCAN+U's least direct gap, at the zone-boundary point k = (0, 0.5, 0.5), is forbidden or nearly so: its Kane energy 2|p|²/m is under 0.01 eV. No transition at that point up to 3.0 eV higher has a mean Kane energy of 1 eV.", "Some polarisation reaches 1 per μm at 2.57 eV, but from 3.14 to 3.84 eV none does, and only at 4.79 eV do they all. The first polarisation lies at 60° from c and the last at 30° from b, 90° apart. In between, the strongest absorption falls back to 0.00 per μm, at 3.35 eV.", "Up to 10 eV, the mean ε₂, smoothed by 0.1 eV, has peaks of 0.23 at 3.0 eV, 0.86 at 4.9 eV, 0.93 at 7.0 eV and 2.0 at 9.3 eV.", "The mean index rises by 0.0631 from 656 to 486 nm, for an Abbe number of 9.5, which doesn't count, since the crystal absorbs at or near those wavelengths.", "Sunlight (AM1.5G) offers 5.8 mA/cm² above the band gap of 2.53 eV, of which a film 500 nm thick on a mirror, with no reflection at its front, absorbs 3.2. With only the radiative loss of a perfect absorber with that gap, a film's efficiency would be 6.6%. That is as uncertain as the absorption near the edge.", "The shift exceeds the gap that it corrects, so the strength of the absorption near the edge is uncertain. Where that absorption is strong, the index is uncertain too, even at long wavelengths. In a magnet one shift for all transitions is crude, and those within an ion's own shell, which colour many such crystals, are missing.", "A weaker band lies below the main absorption, and the onset at 1 per μm may be either's.", "The remaining notes are on the crystal's structure and ground state.", "The crystal's relaxation began in space group Imma with 18 atoms in the primitive cell, and didn't keep that symmetry.", "The magnetic order is undecided, since the lowest states are too close to rank with confidence.", "The gap depends on the order: in r²SCAN+U and on the same k-points, another state, with opposed spins and no net moment, has a gap that is 0.09 eV wider.", "The crystal has moments on Ru, which has no U, and in our tests on such compounds the gap in r²SCAN+U was typically a third of HSE06's.", "The ground state leaves out spin–orbit coupling, which is strong on Ru, and can change or remove the moments, and with them the order and any gap."]}, "run_times": {"this_property": ["HSE06 single point with band energies (18 atoms, 3×3×3 k-mesh, bands at 9 k-points, spin-polarised): 89 s on 16 vCPUs (Intel Xeon).", "r²SCAN+U single point with independent-particle optics (18 atoms, 144 k-points, 72-point k-mesh for the optics, 164 bands, k·p interpolation between the k-points, spin-polarised): 2.2 min on 16 vCPUs (Intel Xeon).", "r²SCAN+U single point with independent-particle optics (18 atoms, 144 k-points, 1 k-point for the optics, 44 empty bands, spin-polarised): 4.7 min on 16 vCPUs (Intel Xeon).", "Together these used 2.2 vCPU-hours."]}}